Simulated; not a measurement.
{"formula": "Ti9ZnGa2", "space_group": "P4/mmm", "property": "Bader charges", "method": {"name": "r²SCAN, with Bader's analysis of the density", "program": "our DFT code", "known_error": "In our tests on over 100 crystals, our DFT code's and VASP's mean charges of an element differed by 0.01 e in the median, and by about 0.3 e at most, in perchlorates, where our DFT code's match a calculation with all the electrons."}, "notes": ["A Bader charge is not an oxidation state: in a salt it's usually smaller, and in an alloy it also counts how the atoms share the space.", "Our own script averages the atoms' charges, and gives any maximum of the density on a bond between two like atoms of a non-metal or metalloid to those atoms.", "Electrons between the atoms, as in an electride, count as an atom's unless the density has a maximum there.", "The remaining notes are on the crystal's structure and ground state.", "r²SCAN can give a metal moments that are too large, or that the real one lacks, and can choose the wrong order."], "values": {"mean_charges_e": {"Ti": 0.55, "Zn": -1.58, "Ga": -1.71}, "mean_basin_volumes_Å3": {"Ti": 14.1, "Zn": 21.6, "Ga": 23.0}}, "structure": {"cell": {"a": 4.027, "c": 11.965}, "sites": [["Ti", "1a", 0, 0, 0], ["Ti", "2e", 0, 0.5, 0.5], ["Ti", "2g", 0, 0, 0.3327], ["Ti", "4i", 0, 0.5, 0.167], ["Zn", "1c", 0.5, 0.5, 0], ["Ga", "2h", 0.5, 0.5, 0.3325]], "relaxed_in": "r²SCAN", "starting_structure": "a calculated one from the Alexandria database"}, "ground_state": {"method": "r²SCAN", "program": "our DFT code", "energy_above_hull_meV_per_atom": 10, "magnetic_order": "antiferromagnetic"}, "run_times": {"this_property": ["Our DFT code, r²SCAN single point with Bader charges (24 atoms, 242 k-points, spin-polarised): 78 s on 16 vCPUs (AMD EPYC)."]}}